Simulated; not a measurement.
{"material": "amorphous Si₄₃La₂₄Nb₁₉Al₁₄ oxide", "nominal_atomic_percent": {"Al": 4.82, "La": 8.26, "Nb": 6.54, "O": 65.58, "Si": 14.8}, "how_its_cells_were_made": "The learned potential PET-MAD-S 1.6 cooled 6 melts of about 102 atoms (starting temperature 3700 to 4100 K) at 82 to 89 K/ps, with its pressure corrected to DFT's, to 45% of their starting temperature, and then to 300 K in a few ps. VASP, in r²SCAN+rVV10 without spin, then relaxed each glass's atoms and volume at 0 K. Springs kept the hot anions from pairing. So fast a quench leaves more disorder than a real glass has, and the composition may really crystallise or unmix.", "cells": 6, "density": {"method": "The volume that VASP's r²SCAN+rVV10 gave after the learned potential's quench.", "known_error": "It was 4% from the measured density (root mean square) in 45 oxide glasses and dense films.", "g_per_cm3": 4.0}, "thermal_conductivity": {"method": "Calculated by the harmonic theory of Allen and Feldman, in r²SCAN+rVV10 without spin, by our plane-wave PAW DFT code. That relaxed each cell's atoms again at its volume, to 0.003 eV/Å, and found its force constants by perturbation theory, at 500 eV and Γ. They were interpolated to 4×4×4 wavevectors, with the long-ranged forces of the Born charges. A mode's diffusivity sums its couplings to the others by the heat flux, and we gave that sum's delta function a Gaussian's standard deviation of 1.2 meV, which is four spacings of the lower half of the modes. The modes have Bose–Einstein statistics, and the structure is frozen at every temperature. Anharmonicity, the long free paths of sound waves, any electrons' heat and a film's interfaces are left out.", "known_error": "It usually reads low, and it failed its check on films. For about 55 bulk oxide glasses at room temperature, it gave a median 0.8 of the measured value, and 0.65 to 1.1 for eight in ten. About a quarter of those were measured as diffusivities, which we multiplied by our own heat capacities. For 19 oxide and nitride films the median was 0.8 too, but that range was 0.5 to 1.6, and it predicted the changes between one laboratory's films no better than assuming none. In–Zn and In–Ga–Zn oxides read 0.45 to 0.75, and no oxide of Hf or Zr could be checked. Other temperatures are nearly unchecked, and the cold values can be much lower still, as Si₃N₄'s was at 100 K.", "numerical_tests": "In tests on three to fourteen oxide cells each, other k-points, a higher cutoff or HSE06 moved the value at 300 K by under 2%. Twice the atoms moved Al₂O₃'s by 2%, and SiO₂'s by −1 ± 8%. VASP's force constants, with our own sum, agreed within 3% in two cells.", "cautions": ["Some of these results are doubtful; see the notes after them."], "at_300_k_w_per_m_k": 0.682, "its_standard_error_over_the_cells": 0.02, "by_cell_at_300_k_w_per_m_k": {"1": 0.711, "2": 0.692, "3": 0.614, "4": 0.739, "5": 0.667, "6": 0.67}, "thermal_diffusivity_at_300_k_mm2_per_s": 0.337, "by_temperature_w_per_m_k": {"100 K": 0.36, "150 K": 0.484, "200 K": 0.572, "250 K": 0.635, "300 K": 0.682, "400 K": 0.746, "500 K": 0.785, "600 K": 0.81}, "notes_on_the_results": {"cautions": ["In cells 1 and 4, some interpolated modes away from Γ are imaginary, and are left out."]}}, "minimum_thermal_conductivity": {"method": "Cahill and Pohl's formula, for comparison, with the speeds of sound from Voigt's averages of VASP's r²SCAN+rVV10 elastic constants. For those a learned potential proposed how the ions follow a strain.", "known_error": "For about 75 oxides and nitrides, the value at 300 K was a median 1.0 times the measured one, and 0.7 to 1.6 for eight in ten. Such cells' Young's moduli average about a fifth under the measured ones, so the speeds are probably a tenth low.", "longitudinal_and_transverse_speeds_km_per_s": [5.01, 2.65], "at_300_k_w_per_m_k": 0.89, "at_high_temperature_w_per_m_k": 0.99}, "thermodynamics": {"method": "Our harmonic sums over the same r²SCAN+rVV10 modes of our DFT code, at constant volume.", "known_error": "They weren't checked against measurements. They leave out anharmonicity, expansion, the glass transition and the configurational entropy.", "heat_capacity_j_per_g_k": {"100 K": 0.207, "150 K": 0.309, "200 K": 0.39, "250 K": 0.455, "300 K": 0.506, "400 K": 0.579, "500 K": 0.626, "600 K": 0.657}, "vibrational_entropy_at_300_k_j_per_k_and_mole_of_atoms": 17.8, "zero_point_energy_mev_per_atom": 84.5}, "vibrations": {"method": "Our sums over the same harmonic r²SCAN+rVV10 modes and Allen–Feldman diffusivities of our DFT code, with the cells pooled. A participation ratio is 1 where all atoms share a mode's energy equally.", "known_error": "They weren't checked against measurements. In four cells of various glasses, VASP's wavenumbers agreed within about 5 cm⁻¹ (root mean square). So small a cell describes the lowest band poorly, and overstates a localised mode's participation ratio.", "columns": ["per cent of the modes", "their mean diffusivity in mm²/s", "per cent of the conductivity at 300 K", "their mean participation ratio at Γ", "per cent of the infrared intensity at Γ, by the Born charges of every cell"], "by_wavenumber_per_cm": {"0 to 100": [8.7, 0.601, 22.7, 0.2, 1.1], "100 to 200": [15.9, 0.406, 27.0, 0.38, 4.5], "200 to 300": [14.5, 0.316, 17.8, 0.42, 6.4], "300 to 400": [13.4, 0.296, 13.9, 0.39, 9.3], "400 to 500": [10.9, 0.248, 8.2, 0.36, 9.6], "500 to 600": [7.4, 0.197, 3.7, 0.27, 8.6], "600 to 700": [5.8, 0.183, 2.2, 0.2, 9.4], "700 to 800": [5.4, 0.2, 1.8, 0.19, 10.2], "800 to 900": [4.6, 0.128, 0.7, 0.11, 12.1], "900 to 1000": [6.7, 0.16, 1.0, 0.15, 14.2], "1000 to 1100": [5.1, 0.202, 0.8, 0.12, 9.9], "1100 to 1200": [1.6, 0.171, 0.2, 0.06, 4.4], "1200 to 1300": [0.1, 0.025, 0.0, 0.02, 0.4]}}, "dielectric_response": {"method": "Perturbation theory in r²SCAN+rVV10 by our DFT code, on a shifted 2×2×2 mesh, with the ions' part from the harmonic modes at Γ. One soft mode can dominate that part in a cell, so these are medians over every cell.", "known_error": "These weren't themselves checked against measurements. In 356 oxide cells both constants were a median 2% above those of a method in VASP, whose static constant erred by about 25% against measured oxides. That one was 1.6 to 1.8 times too high for five of nine films with much La or Zr, and only 0.4 to 0.6 of the four highest measured constants, those of Nb₂O₅, SrTa₂O₆, LaLuO₃ and a bismuth borate.", "electronic_dielectric_constant": 3.25, "static_dielectric_constant": 12.9, "mean_born_charges_e": {"Al": 2.85, "La": 4.13, "Nb": 5.14, "O": -2.01, "Si": 3.35}}, "run_times": ["r²SCAN+rVV10 relaxation, perturbation theory with a field and Allen–Feldman sums in our DFT code, 6 runs (101 to 102 atoms): 461 to 575 s each on 16 vCPUs (AMD EPYC)."]}